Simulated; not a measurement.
{"formula": "CoGa2O4", "space_group": "Imma", "property": "the electronic and static permittivities, Born charges and optical vibrations at Γ", "method": {"name": "the dielectric response, starting from the crystal as relaxed in r²SCAN+D4", "program": "our DFT code", "run_in": "PBEsol+U", "as_run": ["Perturbation theory here doesn't take r²SCAN+D4 with spin, so the crystal was relaxed again in PBEsol+U, with a U of 3.32 eV on Co. Its cell is then 0.9% larger, and its gap on the k-mesh is 1.04 eV."], "in_general": "Perturbation theory gives the electronic permittivity and Born charges, without dispersion corrections. Where it can't take the ground state's functional, the crystal is relaxed in another. Harmonic vibrations give the ions' part. Against measurements, r²SCAN's electronic permittivity was typically 5% off (HSE06's 2%), at worst 31% high or 66% low, and the top frequency 3%. Across 120 crystals, r²SCAN's static permittivity was typically 4% off below 20, and 21% above. Our DFT code gives the electrons' response and force constants. A repeat uses VASP. Our own scripts take slopes where VASP gives only forces or Berry phases, impose symmetry and sum rules, find the modes, and apply Gonze and Lee's formulas.", "caveats": ["In our tests on other crystals, without a U, PBEsol's electronic permittivity was typically 10% above measurement, and more at narrow gaps.", "The real crystal is a cubic spinel with somewhat over half its Co on octahedral sites, mixed with Ga, and the rest on tetrahedral ones. This is an ordered model with all of it on octahedral sites, in Imma, whose a and b axes lie at 45° to the cube's."]}, "notes": ["Our DFT code calculated the response to a field and the vibrations at Γ by perturbation theory in PBEsol+U, for the relaxed crystal, in its magnetic order."], "values": {"electronic_permittivity": 4.69, "static_permittivity": 11.4, "refractive_index": 2.167, "birefringence": 0.032, "lowest_optical_vibration_at_Γ_in_cm⁻¹": 136, "highest_vibration_at_Γ_without_the_longitudinal_shift_in_cm⁻¹": 688, "highest_vibration_at_Γ_with_the_longitudinal_shift_in_cm⁻¹": 688}, "structure": {"cell": {"a": 5.763, "b": 5.912, "c": 8.356}, "sites": [["Co", "4c", 0.25, 0.25, 0.25], ["Ga", "4a", 0, 0, 0], ["Ga", "4e", 0, 0.25, 0.6344], ["O", "8h", 0, 0.0049, 0.2349], ["O", "8i", 0.2352, 0.25, 0.998]], "relaxed_in": "r²SCAN+D4", "starting_structure": "a calculated one from the Alexandria database"}, "notes_on_the_results": {"notes": ["Perturbation theory here doesn't take r²SCAN+D4 with spin, so the crystal was relaxed again in PBEsol+U, with a U of 3.32 eV on Co. Its cell is then 0.9% larger, and its gap on the k-mesh is 1.04 eV. In our tests on other crystals, without a U, PBEsol's electronic permittivity was typically 10% above measurement, and more at narrow gaps.", "Electronic permittivity ε∞, with the ions held: 4.65 along a, 4.78 along b and 4.64 along c, with a mean of 4.69. Well below the gap and above the vibrations, the mean gives a refractive index of 2.167, and the birefringence is 0.032.", "Born charges in e, as means over directions: Co +2.06 (principal values +1.79, +2.18 and +2.20), Ga1 +3.25, Ga2 +3.06, O1 −2.06 (principal values −2.53, −1.90 and −1.76), O2 −2.12 (principal values −2.66, −1.94 and −1.76).", "Static permittivity, with the ions free and the cell held: 12.3 along a, 11.5 along b and 10.4 along c, with a mean of 11.4. Of the 6.69 that the ions add to the mean, 1.49 comes from the vibration at 368 cm⁻¹ (kinetic energy 63% O and 33% Co), 1.42 from that at 380 cm⁻¹ (64% O and 35% Ga) and 1.23 from that at 390 cm⁻¹ (70% O, 19% Co and 11% Ga). The lowest vibration that adds 0.1 or more is at 145 cm⁻¹ (67% Ga and 25% Co), and adds 0.10. The polar vibrations' mean frequency, weighted by what each adds and taken over inverse squares, is 323 cm⁻¹. That leaves out those under 145 cm⁻¹, which together add only 0.10.", "Optical vibrations at Γ, without the longitudinal shift, run from 136 to 688 cm⁻¹, and number 39. The lowest one's kinetic energy is 67% Ga and 26% Co, and the highest one's 100% O. With the field that a long polar wave brings, the polar vibrations reach 686 cm⁻¹ at most, so the highest frequency is still the 688 of one that isn't polar."]}, "run_times": {"this_calculation": ["Our DFT code, PBEsol+U single point, 2 runs (28 atoms, 36 k-points, spin-polarised): 18 to 24 s each on 4 vCPUs (AMD EPYC).", "Our DFT code, PBEsol+U single point (28 atoms, 150 k-points, spin-polarised): 25 s on 16 vCPUs (AMD EPYC).", "Our DFT code, PBEsol+U search for the lowest filling of the orbitals (28 atoms, 8 k-points, spin-polarised, light settings): 56 s on 4 vCPUs (AMD EPYC).", "Our DFT code, PBEsol+U relaxation (28 atoms, 36 k-points, spin-polarised, 6 steps): 45 s on 16 vCPUs (AMD EPYC).", "Our DFT code, PBEsol+U single point with band energies, 2 runs (28 atoms, 150 k-points, spin-polarised): 26 s (bands at 72 k-points) and 26 s (bands at 4 k-points) on 16 vCPUs (AMD EPYC).", "Our DFT code, PBEsol+U DFPT Γ-point phonons, permittivity and Born charges with their ground state (28 atoms, 90 k-points, 360-point k-mesh for the field's response in a reduced basis, spin-polarised): 1.8 h on 16 vCPUs (Intel Xeon).", "Together these used 30 vCPU-hours."]}}